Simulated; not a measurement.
{"formula": "Ti5Ge3", "space_group": "P6_3/mcm", "property": "relaxed structure and ground state", "method": {"name": "HSEsol", "program": "dft", "in_general": "The crystal is relaxed with density functional theory in a plane-wave PAW code, using HSEsol, a hybrid of PBEsol with a quarter of exact exchange at short range, with spin. DFT starts from a learned potential's guess (PET-MAD or PET-OMat) where that lies near the starting structure, and from the starting structure too where the guess goes far. A few collinear magnetic orders are tried wherever a moment survives, and the relaxation keeps the starting symmetry unless such an order lowers it. All this is at 0 K, for perfectly ordered crystals, without zero-point energy, spin–orbit coupling, a Hubbard U or long-range dispersion forces. Here r²SCAN relaxes each crystal first and searches its magnetic orders. HSEsol then relaxes it again on a coarser k-mesh, and its energy is corrected to the usual mesh by the change that r²SCAN shows between the two. In HSE06, where we tested it, that leaves an error of about 2 meV per atom in an insulator, and up to 20 in a metal. Where both functionals give a crystal no moments and a gap of over 0.15 eV, and r²SCAN shows that the coarser mesh displaces its structure, that is corrected in the same way.", "caveats": ["HSEsol keeps HSE06's screening length, which HSE06's authors chose partly by its agreement with 13 solids' measured band gaps."]}, "notes": ["HSEsol began from r²SCAN's result, and ran on a coarser k-mesh. Its energy is corrected to the usual mesh by the change that r²SCAN shows between the two, which in a metal leaves it uncertain by 5 to 20 meV per atom."], "values": {"volume_Å3_per_atom": 15.44, "density_g_per_cm3": 6.15, "formation_energy_eV_per_atom": -0.808, "band_gap_eV": 0.0, "magnetic_order": "none"}, "structure": {"cell": {"a": 7.458, "c": 5.129}, "sites": [["Ti", "4d", "1/3", "2/3", 0], ["Ti", "6g", 0.2503, 0, 0.25], ["Ge", "6g", 0.6098, 0, 0.25]], "relaxed_in": "HSEsol", "starting_structure": "a measured one from the Crystallography Open Database", "before_relaxation": {"space_group": "P6_3/mcm", "cell": {"a": 7.537, "c": 5.223}, "sites": [["Ti", "4d", "1/3", "2/3", 0], ["Ti", "6g", 0.23, 0, 0.25], ["Ge", "6g", 0.6, 0, 0.25]]}}, "measured": ["Measured at an unlisted temperature: a = 7.537 Å and c = 5.223 Å (Journal of Metals 3, 772, 1951; COD 1539020). The relaxed volume is 3.9% smaller. In the measured cell, the relaxed fractional coordinates put every atom within 0.16 Å of its measured place."], "notes_on_the_results": {"notes": ["Relaxed Ti₅Ge₃: space group P6_3/mcm, 16 atoms in the primitive cell, 15.44 Å³ per atom, 6.15 g/cm³", "Neighbours: Ti1 has 8 Ti (2 at 2.56 and 6 at 3.12 Å) and 6 Ge at 2.64 Å. Ti2 has 5 Ge (2 at 2.55, 1 at 2.68 and 2 at 2.77 Å) and 10 Ti (4 at 3.12, 4 at 3.17 and 2 at 3.23 Å). Ge has 9 Ti at 2.55 to 2.77 Å and 2 Ge at 3.04 Å.", "Formation energy: −0.808 eV per atom, from ω-Ti (space group P6/mmm, ferrimagnetic in the lowest state that our search found in HSEsol, unlike the real metal; HSEsol puts this form 27 meV per atom lower than hcp Ti) and Ge (space group Fd-3m).", "Magnetism: no moments. No lower state with moments came from a search in r²SCAN, or from a start with high spins in HSEsol.", "r²SCAN had relaxed the crystal to 16.02 Å³ per atom.", "Band gap (HSEsol): none, so it is a metal."]}, "run_times": {"this_calculation": ["r²SCAN single point, 12 runs (16 atoms): from 8 s (175 k-points, light settings) to 38 s (175 k-points, spin-polarised, light settings) on 4 vCPUs, summing to 4.2 min.", "r²SCAN single point, 3 runs (spin-polarised, light settings): from 9 s (16 atoms, 175 k-points) to 50 s (32 atoms, 100 k-points) on 16 vCPUs (AMD EPYC), summing to 96 s.", "r²SCAN relaxation (16 atoms, 175 k-points, 5 steps): 8 s on 16 vCPUs (AMD EPYC).", "HSEsol single point (16 atoms, 80 k-points): 79 s on 16 vCPUs (AMD EPYC).", "HSEsol single point, 2 runs (16 atoms, 80 k-points, spin-polarised): 1.7 to 1.8 min each on 32 vCPUs (AMD EPYC).", "HSEsol relaxation (16 atoms, 80 k-points, 5 steps): 3.7 min on 16 vCPUs (AMD EPYC).", "Together these used 3.9 vCPU-hours."]}}